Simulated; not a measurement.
{"step": "SiH3Cl* → SiH3* + Cl*", "covered_by": "Cl*, 14 in the cell, or 9.1 a nm²", "face": "NbSi₂(10-12)", "about": "Part of a network of reactions for the thermal atomic layer deposition of NbSi2 on itself. The slab was cut from the crystal at rev-vdW-DF2's lattice (a = 4.810, c = 6.607 Å), and is 7.6 Å thick, with its lowest 52% of atoms held and Si outermost. In rev-vdW-DF2 it had the lowest surface energy, by only 1 to 3%, of 24 endings of 6 low-index faces that aren't polar, each in its smallest cell, at chemical potentials midway between those of the film's equilibria with its two neighbouring solids. In rev-vdW-DF2's tests of this slab with Cl, CO and an adatom, a finer k-mesh than the energies' moved an energy of adsorption by up to 0.006 eV (0.5%), a wider cell (where the site was the same) by 0.01 eV (1.0%), and more held layers by 0.03 eV (2.5%), where the percentages are of those energies' mean size.", "method": "Plane-wave PAW DFT in our DFT code. rev-vdW-DF2 made the structures and vibrations, from starts that learned potentials proposed, and r²SCAN+rVV10, optB88-vdW and RPBE are single points on those structures. optB88-vdW is close kin to rev-vdW-DF2, so their agreement shows little. RPBE has no dispersion, so it binds large fragments too weakly, to the slab and to each other. A star marks what is adsorbed. Energies are electronic, with no zero-point energy unless they say so. PET-MAD ran with D3 dispersion. The slab is Nb27Si60, with its lowest 45 atoms held, in a cell of 1.53 nm² by 27.5 Å, with a dipole correction. Its k-mesh is 2×2 shifted for structures and 3×3 shifted for energies, which are extrapolated from a Gaussian smearing of 0.2 eV. Each energy had a search for lower electronic states. rev-vdW-DF2's also tested for a magnet, and the other methods have spin only where it found one. In a bond or a structure the slab's atoms are marked (s) and the layer's (l), and z is from the slab's highest atom under the layer alone. Atoms count as bonded within 1.22 times the sum of their covalent radii plus 0.1 Å, and hollows of different stacking aren't told apart. Wavenumbers are with the slab held still, so by the reduced mass the stretch of a bond to one of its atoms is too low, by up to about half where that atom is much the lighter. The layer is held still too, so the stretch of a heavy atom's bond to one of its light atoms can be several times too low. The layer's copies are spectators, and whatever the equation names is added to them. Every structure has that same count, which stay whole on the slab but are arranged anew, and its energy is taken against the layer alone, as its own search arranged it, which needn't be the lowest way. What is added can squeeze the spectators into the rest of a small cell, which can cost more than on a wide face at this coverage. Only a metal atom that is added, bare or in a complex, may bond to spectators, and not if one of its ligands is their like. Any other bond to one counts as another species, and so as another step. Whether such a layer would form, or last at a process's temperature, isn't tested here. Each reactant and product is at its lowest found, in a cell of its own with the whole layer. But SiH3Cl* was sought by landing the free molecule, so a lower form may lie behind a barrier. A path may pass through such a form, and the values still count from the given one.", "the_layer_alone_in_rev-vdW-DF2": {"copies_by_their_bonds": {"Cl to 1 Nb and 1 Si": 9, "Cl to 1 Si": 4, "Cl to 2 Nb": 1}, "it_rebuilds_the_face": "It moves atoms of the slab by up to about 1.6 Å."}, "search": "The learned potential PET-MAD began 18 scans and 40 guesses with the bonds half made, tried tops in 112 further arrangements of the spectators, and refined the lowest. DFT tried 3 of its lowest paths, and a lower one may exist. Moves between sites, of the spectators too, are taken to be faster than the step.", "known_errors": ["Against 15 barriers of small molecules on Ru, Rh, Ir and NiAl, derived from measurements (three are those of functionals that match molecular beams, one of them RPBE), the mean absolute error was 0.41 eV (46% of the mean size) in rev-vdW-DF2, 0.50 (55%) in r²SCAN+rVV10, 0.35 (39%) in optB88-vdW and 0.16 (18%) in RPBE. On average rev-vdW-DF2 put the 7 from the gas 0.56 eV (77%) too low, the 5 splittings on the surface 0.29 eV (31%) too low and the 3 recombinations 0.28 eV (22%) too high. In rev-vdW-DF2, 29 differences between them of over 0.2 eV (0.87 on average) were 58% off, and 86% had the right sign. So rev-vdW-DF2 missed our pass mark (0.2 eV and 25%, with differences under 50% off and 85% right in sign). RPBE met it. Trends between faces are barely tested. No measured case had a halogen, a precursor or a large ligand, or was on Mo or a silicide.", "That check is of clean faces. Among spectators only two values were checked, water's binding among O on Ru and CO's barrier to burning among O on Rh (with 0.44 of a layer, against the measured 0.5), and the mean absolute error was 0.18 eV (20% of the mean size) in rev-vdW-DF2, 0.33 (37%) in r²SCAN+rVV10, 0.18 (21%) in optB88-vdW and 0.27 (30%) in RPBE. These are too few for a pass.", "A lower arrangement may exist. A fragment that is no step's reactant has seldom had such a start.", "Of 161 random states and tops on covered faces, a search twice as long from another seed found one lower by over 0.1 eV for 29 (18%), by 1.12 eV at most, and only a higher one for 25. It found one for 1 of the 2 that had none.", "In 14 random cases with no spin in the narrower cells, VASP's r²SCAN+rVV10 gave the saddles' heights over their two ends within 0.008 eV of this program's on average (1.0% of their mean size), and 0.04 eV at worst."], "outcome": "The top is a saddle that was converged on DFT's forces, with a negative curvature along its mode. DFT relaxations from its two sides gave the structures before and after it. Those could stop at 0.05 eV/Å, so either may be a shelf and no true minimum.", "top_above_the_reactants_eV": {"covered": {"r²SCAN+rVV10": 2.91, "optB88-vdW": 2.49, "RPBE": 3.24}, "clean": {"rev-vdW-DF2": 0.22, "r²SCAN+rVV10": 0.23, "optB88-vdW": 0.28, "RPBE": 0.24}}, "top_above_the_free_molecule_eV": {"covered": {"r²SCAN+rVV10": 2.62, "optB88-vdW": 2.1, "RPBE": 3.4, "signs": "agree"}, "clean": {"rev-vdW-DF2": -0.78, "r²SCAN+rVV10": -0.8, "optB88-vdW": -0.57, "RPBE": 0.02}}, "top_above_the_products_eV": {"covered": {"r²SCAN+rVV10": 3.28, "optB88-vdW": 2.66, "RPBE": 2.85}, "clean": {"rev-vdW-DF2": 0.83, "r²SCAN+rVV10": 0.93, "optB88-vdW": 0.97, "RPBE": 0.77}}, "reaction_energy_eV": {"covered": {"rev-vdW-DF2": -0.1, "r²SCAN+rVV10": -0.37, "optB88-vdW": -0.17, "RPBE": 0.4, "range": "0.77 eV, 296% of their mean size (0.27 eV without RPBE)", "signs": "differ, but only by RPBE's"}, "clean": {"rev-vdW-DF2": -0.61, "r²SCAN+rVV10": -0.7, "optB88-vdW": -0.69, "RPBE": -0.53}}, "rise_of_the_top_from_the_clean_face_eV": {"r²SCAN+rVV10": 3.41, "optB88-vdW": 2.67, "RPBE": 3.38, "signs": "agree"}, "rates": {"about": "By transition-state theory, at kT/h over the highest in free energy of the top and the two sides, with no tunnelling, diffusion or count of equivalent paths. Where two fragments meet, a constant is per site, and is to be multiplied by both coverages. The adsorbate's atoms vibrate harmonically on a rigid slab, with imaginary modes and those under 50 cm⁻¹ raised to that, which understates the entropy of what is loosely bound. They leave out the layer's own vibrations and the entropy of its arrangements.", "°C": [200, 300, 400], "forward": {"rev-vdW-DF2_zero_point_change_to_the_top_eV": -0.01, "rev-vdW-DF2_prefactor_over_the_top_at_300_°C_per_s": "5.2e+10", "log10_rate_constant_per_s": {"rev-vdW-DF2": [-15.4, -10.8, -7.6], "r²SCAN+rVV10": [-20.1, -14.7, -11.0], "optB88-vdW": [-15.7, -11.1, -7.8], "RPBE": [-23.7, -17.7, -13.5], "range": [8.3, 6.9, 5.9], "range_without_RPBE": [4.7, 3.9, 3.4]}}, "backward": {"rev-vdW-DF2_zero_point_change_to_the_top_eV": -0.03, "rev-vdW-DF2_prefactor_over_the_top_at_300_°C_per_s": "7.0e+12", "log10_rate_constant_per_s": {"rev-vdW-DF2": [-14.2, -9.5, -6.1], "r²SCAN+rVV10": [-21.8, -15.7, -11.5], "optB88-vdW": [-15.2, -10.3, -6.8], "RPBE": [-17.3, -12.0, -8.3], "range": [7.6, 6.2, 5.4], "range_without_RPBE": [7.6, 6.2, 5.4]}}, "from_the_gas": {"about": "Of an ideal gas that is trapped at every collision, and then either leaves or takes this step, on 15 sites a nm². It assumes a free way to where the path begins, which may be a ready hole in the layer, so the real chance may be orders of magnitude lower.", "collisions_per_site_and_s_at_10_Pa": [9900.0, 9000.0, 8300.0], "log10_chance_per_collision_if_the_way_in_is_free": {"rev-vdW-DF2": [-27.8, -23.5, -20.5], "r²SCAN+rVV10": [-32.4, -27.4, -23.8], "optB88-vdW": [-27.0, -22.9, -20.0], "RPBE": [-40.8, -34.3, -29.7], "range": [13.8, 11.4, 9.7], "range_without_RPBE": [5.4, 4.5, 3.8]}}}, "in_rev-vdW-DF2": {"apart": {"SiH3Cl*": "it lies clear of the slab", "Cl*": "Cl to 1 Si", "SiH3*": "Si to 1 Si"}, "along_the_path": {"before": {"eV_against_the_top_on_the_structures_mesh": -1.39, "parting_Si1–Cl5_Å": 2.07, "bonded": "it lies clear of the slab"}, "top": {"eV_against_the_top_on_the_structures_mesh": 0.0, "parting_Si1–Cl5_Å": 2.39, "bonded": "Cl to 2 Nb"}, "after": {"eV_against_the_top_on_the_structures_mesh": -0.88, "parting_Si1–Cl5_Å": 3.14, "bonded": "Si to 1 Si; Cl to 2 Nb"}}, "at_the_top": {"bonds_to_the_slab_Å": {"Cl5–Nb(s)": [2.69, 2.74]}, "own_bonds_Å": {"Si1–H2": 1.48, "Si1–H3": 1.49, "Si1–H4": 1.49, "Si1–Cl5": 2.39}, "bader_charge_e": -0.1, "bader_charges_e": {"Si1": 2.42, "H2": -0.62, "H3": -0.61, "H4": -0.63, "Cl5": -0.66}, "work_function_eV": {"the_layer_alone": 5.21, "with_it": 5.28}, "wavenumbers_cm-1": "183i 107 139 149 167 211 346 434 530 801 875 938 2157 2193 2261", "to_the_nearest_spectators_Å": ["H3–Cl(l) 3.15", "Si1–Cl(l) 3.18", "Cl5–Cl(l) 3.40"], "structure_Å": "Si1 0.00 0.00 1.82; H2 1.30 -0.63 2.09; H3 -1.17 -0.91 1.78; H4 -0.23 1.12 2.76; Cl5 0.65 1.59 0.16; Nb(s) -0.79 1.52 -2.11; Nb(s) 2.16 0.38 -1.78; Cl(l) -2.64 -2.92 -0.16; Cl(l) -2.73 1.59 1.46; Cl(l) 3.17 -0.70 0.22"}}, "notes": ["SiH3Cl* is bound differently on the clean face (Si to 2 Nb and 1 Si; H to 1 Nb (×2)), so the two faces' values are of unlike states.", "The two faces' tops are bound in unlike ways, so their difference includes a change of path.", "In RPBE the reactant lies above the free molecule at this structure, so barriers and rates from that state mean little there."], "doubts": ["Some of these results are doubtful; see the notes after them."], "notes_on_the_results": {"doubts": ["SiH3Cl*, with the layer, moves an atom of the slab by about 1.63 Å, so it doesn't simply lie on the face as that was cut.", "In rev-vdW-DF2 2 of 5 starts of SiH3Cl* didn't stay as they were. The lowest of those became SiH2Cl* + H*, 0.84 eV above the given state, which may be short-lived.", "In rev-vdW-DF2 1 of 4 starts of SiH3Cl* on the clean face didn't stay as they were. The lowest of those became SiH2Cl* + H*, 0.10 eV above the given state, which may be short-lived.", "Cl*, with the layer, moves an atom of the slab by about 2.04 Å, so it doesn't simply lie on the face as that was cut.", "SiH3*, with the layer, moves an atom of the slab by about 1.6 Å, so it doesn't simply lie on the face as that was cut.", "In rev-vdW-DF2 1 of 5 starts of SiH3* didn't stay as they were. The lowest of those moved an atom of the surface by 2.3 Å, 0.53 eV above the given state.", "The top, with the layer, moves an atom of the slab by about 1.82 Å, so it doesn't simply lie on the face as that was cut."]}, "run_times": ["a search for a fragment's layers with the learned potential PET-MAD (107 atoms): 3,596 s on 16 vCPUs (AMD EPYC).", "anneals by molecular dynamics, and relaxations with a learned potential, and not DFT (101 atoms): 86 s on one shared H100.", "relaxations with a learned potential, and not DFT (101 atoms): 1 s on one shared H100.", "rev-vdW-DF2 relaxation of a slab in our DFT code, 5 runs (101 atoms): 80 to 130 s each on 16 vCPUs (AMD EPYC).", "rev-vdW-DF2 single point on a slab in our DFT code, with a search for lower electronic states, 4 runs (101 to 106 atoms): 29 to 909 s each on 16 vCPUs (AMD EPYC, Intel Xeon).", "a search for a fragment's poses with the learned potential PET-MAD (92 atoms): 336 s on 16 vCPUs (AMD EPYC).", "a search for a step's saddles with the learned potential PET-MAD, 2 runs (92 to 106 atoms): 671 to 2,724 s each on 16 vCPUs (AMD EPYC).", "a search for a fragment's poses among spectators with the learned potential PET-MAD (106 atoms): 2,255 s on 16 vCPUs (Intel Xeon).", "rev-vdW-DF2 search for a saddle and its ends in our DFT code, with the learned potential PET-MAD choosing the steps (106 atoms): 1,620 s on 16 vCPUs (AMD EPYC).", "r²SCAN+rVV10 single point on a slab in our DFT code, with a search for lower electronic states, 2 runs (101 to 106 atoms): 157 to 247 s each on 16 vCPUs (AMD EPYC, Intel Xeon).", "optB88-vdW single point on a slab in our DFT code, with a search for lower electronic states, 2 runs (101 to 106 atoms): 152 to 201 s each on 16 vCPUs (Intel Xeon).", "RPBE single point on a slab in our DFT code, with a search for lower electronic states, 2 runs (101 to 106 atoms): 46 to 66 s each on 16 vCPUs (AMD EPYC, Intel Xeon).", "rev-vdW-DF2 force constants of an adsorbate by finite differences in our DFT code (106 atoms): 395 s on 16 vCPUs (AMD EPYC)."]}